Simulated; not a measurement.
{"property": "how strain changes a hop's barrier", "host": "fcc Ag", "formula": "Ag", "defect": "a vacancy of Ag", "symbol": "v_Ag", "method": "Plane-wave PAW DFT, in a supercell of 108 sites with 4×4×4 k-points, Methfessel–Paxton smearing of 0.2 eV and the defect's own symmetry, at 0 K and without vibrations, dispersion or spin–orbit coupling. The hop is a nearest neighbour's into the vacancy, and no other path was searched. PBEsol relaxed the atoms to 0.005 eV/Å without strain, and to 0.01 at each strain of the series. The saddle, to twice those forces, came from a minimum-mode search on 2×2×2 k-points that tested its curvature and order once but not its ends, and was mostly followed by relaxations across that mode and our own Newton steps along it. r²SCAN and RPBE each moved the atoms again, without strain. Each method has its own lattice and elastic constants, and its cutoff's middle is 390 eV in PBEsol, 450 eV in r²SCAN and 390 eV in RPBE. Each relaxed cell was searched for lower electronic states of that symmetry. A strained one starts from the unstrained structure and magnetic order, so another form may come lower under strain. Dipoles come from the stress less the perfect supercell's, averaged over the defect's own symmetry.", "known_error": "This kind missed its check against measurements. The main methods missed five measured migration volumes, all small and four of them in metals, by 93% of their mean size on average, and one in its sign. PBEsol came within 15% on average of ten activation volumes of diffusion in Cu, Ag, Au and Al, but those are mostly the vacancy's formation. Five interstitials' anisotropies at rest in bcc metals came within 4% on average, though four were measured only as one range. No compound or saddle's anisotropy was checked. The k-mesh suits the barrier and the migration volume, in which its error mostly cancels, but is coarse for each state's own relaxation volume and dipole. ", "definitions": "Strain and stress are positive in tension. The conventional cell's a lies along x and its b in the plane of x and y, and tensors are listed as xx, yy, zz, yz, xz and xy. The elastic dipole is minus the formation energy's slope in the strain, with the atoms' chemical potentials fixed. The relaxation volume is that energy's slope in the pressure, where 1 Å³ is 6.24 meV/GPa. It's the crystal's change of volume at a fixed number of sites. An atom's listed neighbours are only its nearest, and may leave out bonds that are over about a tenth longer. So these volumes and the series leave out the new site that a vacancy's atom may take elsewhere, which its formation volume and enthalpy would include. The barrier is the saddle's energy over the lowest form's, which needn't lie beside it, and leaves out the defect's formation. The migration dipole is the saddle's less the mean over the lowest form's orientations, and a positive migration volume means that pressure raises the barrier. Under biaxial strain the crystal is a film on the named plane with a free face, and under uniaxial stress a bar along the named direction with free sides, both by linear elasticity. Slopes are for the printed orientation under each equivalent plane or direction. The series takes at each sign the one that lowers the energy most, as if the defect could turn, and does so for the form and the saddle separately, so it gives the easiest copy of this hop, which needn't be enough for long-range travel. The barrier's slopes hold only while a strain splits the lowest form's orientations by less than kT.", "notes": ["In this host even 6×6×6 k-points leave a solute's relaxation volume somewhat uncertain. "], "host_crystal": {"space_group": "Fm-3m", "a_b_c_Å": {"PBEsol": [4.054, 4.054, 4.054], "r²SCAN": [4.105, 4.105, 4.105], "RPBE": [4.211, 4.211, 4.211]}, "volume_per_atom_Å3": {"PBEsol": 16.65, "r²SCAN": 17.29, "RPBE": 18.67}, "bulk_modulus_GPa": {"PBEsol": 119, "r²SCAN": 103, "RPBE": 74}, "elastic_constants_in_PBEsol_GPa": {"C11": 144, "C12": 106, "C44": 53}}, "lowest_form": {"structure_in_PBEsol": {"point_group_within_0.04_Å": "m-3m", "in_words": "A site of Ag, which in the perfect crystal has 12 neighbours at a mean 2.87 Å, is empty, with 12 Ag at 2.83 Å from its middle.", "nearest_atoms_Å": ["Ag -2.00 2.00 0.00", "Ag -2.00 0.00 2.00", "Ag 0.00 2.00 2.00", "Ag 2.00 -2.00 0.00", "Ag -2.00 0.00 -2.00", "Ag 0.00 2.00 -2.00", "Ag 2.00 2.00 0.00", "Ag 2.00 0.00 -2.00", "Ag -2.00 -2.00 0.00", "Ag 2.00 0.00 2.00", "Ag 0.00 -2.00 -2.00", "Ag 0.00 -2.00 2.00"]}, "elastic_dipole_eV": {"PBEsol": [-3.9, -3.9, -3.9, 0.0, 0.0, 0.0], "r²SCAN": [-3.7, -3.7, -3.7, 0.0, 0.0, 0.0], "RPBE": [-2.2, -2.2, -2.2, 0.0, 0.0, 0.0]}, "relaxation_volume_Å3": {"PBEsol": -5.3, "r²SCAN": -5.7, "RPBE": -4.8}}, "saddle": {"structure_in_PBEsol": {"point_group_within_0.04_Å": "mmm", "in_words": "One Ag lies between the sites, with 4 Ag at 2.65 Å. A site of Ag, which in the perfect crystal has 12 neighbours at a mean 2.87 Å, is empty, with 7 Ag at 2.75 to 2.83 Å and 4 Ag at 3.01 Å from its middle. A second has the same distances.", "nearest_atoms_Å": ["Ag 0.00 0.00 0.00", "Ag -1.05 -1.05 2.20", "Ag 1.05 1.05 2.20", "Ag -1.05 -1.05 -2.20", "Ag 1.05 1.05 -2.20", "Ag -2.93 -0.95 0.00", "Ag 0.95 2.93 0.00", "Ag 2.93 0.95 0.00", "Ag -0.95 -2.93 0.00", "Ag -2.99 2.99 0.00", "Ag 2.99 -2.99 0.00", "Ag -3.00 1.00 2.02", "Ag -1.00 3.00 2.02", "Ag 3.00 -1.00 2.02", "Ag 1.00 -3.00 2.02", "Ag -3.00 1.00 -2.02", "Ag -1.00 3.00 -2.02", "Ag 3.00 -1.00 -2.02", "Ag 1.00 -3.00 -2.02"]}, "Bader_charges_and_volumes_in_PBEsol": "Ag +0.03 e and 20.0 Å³", "elastic_dipole_eV": {"PBEsol": [-3.7, -3.7, 1.8, 0.0, 0.0, 0.4], "r²SCAN": [-3.4, -3.4, 1.5, 0.0, 0.0, 0.3], "RPBE": [-1.9, -1.9, 2.3, 0.0, 0.0, 0.3]}, "relaxation_volume_Å3": {"PBEsol": -2.5, "r²SCAN": -2.7, "RPBE": -1.1}}, "hop": {"largest_moves_between_its_ends": "Ag by (2.0, -2.0, 0.0) Å", "barrier_eV": {"PBEsol": 0.72, "r²SCAN": 0.62, "RPBE": 0.53}, "migration_dipole_eV": {"PBEsol": [0.3, 0.3, 5.7, 0.0, 0.0, 0.4], "r²SCAN": [0.3, 0.3, 5.2, 0.0, 0.0, 0.3], "RPBE": [0.3, 0.3, 4.5, 0.0, 0.0, 0.3]}, "migration_volume_Å3": {"PBEsol": 2.8, "r²SCAN": 3.0, "RPBE": 3.7}, "slopes_of_the_barrier": {"meV_per_%_of_biaxial_strain": {"(1 1 1), (1 1 -1)": {"PBEsol": -18, "r²SCAN": -17, "RPBE": -16}, "(1 -1 -1), (1 -1 1)": {"PBEsol": -28, "r²SCAN": -25, "RPBE": -24}}, "meV_per_%_of_strain_under_uniaxial_stress": {"[1 0 0], [0 1 0]": {"PBEsol": 23, "r²SCAN": 20, "RPBE": 17}, "[0 0 1]": {"PBEsol": -55, "r²SCAN": -49, "RPBE": -42}}}, "classical_rates_with_an_assumed_prefactor_of_1e13_per_s": {"at_400_°C": {"log10_of_hops_per_s": {"PBEsol": 7.6, "r²SCAN": 8.4, "RPBE": 9.0}, "factor_at_1_GPa_of_pressure": {"PBEsol": 0.74, "r²SCAN": 0.72, "RPBE": 0.67}, "range_of_the_methods_in_decades": 1.4}}}, "agreement_of_the_methods": "Each of the defect's volumes and slopes has 3 methods. Of the 7 that aren't close to zero, they agree on every sign, and their range is a median 23% of the largest size.", "series_in_PBEsol": {"hydrostatic_pressure": {"volume_change_%": [-1.5, 0.0, 1.5], "pressure_GPa": [1.87, 0.0, -1.7], "lowest_form": {"mean_distance_from_an_empty_site_of_Ag_to_its_neighbours_Å": [2.812, 2.829, 2.844]}, "saddle": {"mean_distance_from_an_empty_site_of_Ag_to_its_neighbours_less_any_that_has_left_its_site_Å": [2.862, 2.879, 2.895]}, "barrier_eV": [0.751, 0.719, 0.689]}, "biaxial_strain_on_(1 1 1)_unless_another_is_named": {"strain_%": [-2.0, -1.0, 0.0, 1.0, 2.0], "stress_GPa": [-4.72, -2.18, 0.0, 1.84, 3.35], "volume_change_per_unit_strain": 1.12, "lowest_form": {"mean_distance_from_an_empty_site_of_Ag_to_its_neighbours_Å": [2.801, 2.815, 2.829, 2.842, 2.856]}, "saddle": {"plane": ["(1 1 1)", "(1 1 1)", null, "(1 -1 -1)", "(1 -1 -1)"], "mean_distance_from_an_empty_site_of_Ag_to_its_neighbours_less_any_that_has_left_its_site_Å": [2.856, 2.867, 2.879, 2.892, 2.907]}, "barrier_eV": [0.757, 0.738, 0.719, 0.688, 0.645]}, "uniaxial_stress_along_[1 0 0]_unless_another_is_named": {"strain_%": [-1.0, 0.0, 1.0], "stress_GPa": [-0.51, 0.0, 0.56], "volume_change_per_unit_strain": 0.15, "lowest_form": {"mean_distance_from_an_empty_site_of_Ag_to_its_neighbours_Å": [2.827, 2.829, 2.83]}, "saddle": {"direction": ["[1 0 0]", null, "[0 0 1]"], "mean_distance_from_an_empty_site_of_Ag_to_its_neighbours_less_any_that_has_left_its_site_Å": [2.877, 2.879, 2.88]}, "barrier_eV": [0.695, 0.719, 0.664]}}, "run_times": ["PBEsol relaxation and search for lower states of the perfect supercell, in the DFT code (108 atoms): 141 s on 16 vCPUs (AMD EPYC).", "PBEsol relaxation and search for lower states, in the DFT code (107 atoms): 212 s on 16 vCPUs (AMD EPYC).", "PBEsol relaxations and searches for lower states under strain of the perfect supercell, in the DFT code, 5 runs (108 atoms): 257 to 901 s each on 16 vCPUs (AMD EPYC).", "PBEsol relaxations and searches for lower states under strain, in the DFT code, 3 runs (107 atoms): 364 to 1,116 s each on 16 vCPUs (AMD EPYC).", "PBEsol saddle search, in the DFT code (107 atoms): 390 s on 16 vCPUs (AMD EPYC).", "PBEsol saddle search and search for lower states, in the DFT code (107 atoms): 241 s on 16 vCPUs (AMD EPYC).", "PBEsol saddle searches and searches for lower states under strain, in the DFT code, 3 runs (107 atoms): 668 to 1,692 s each on 16 vCPUs (AMD EPYC).", "r²SCAN relaxation and search for lower states of the perfect supercell, in the DFT code (108 atoms): 236 s on 16 vCPUs (AMD EPYC).", "r²SCAN relaxation and search for lower states, in the DFT code (107 atoms): 236 s on 16 vCPUs (AMD EPYC).", "r²SCAN saddle search and search for lower states, in the DFT code (107 atoms): 364 s on 16 vCPUs (AMD EPYC).", "RPBE relaxation and search for lower states of the perfect supercell, in the DFT code (108 atoms): 69 s on 16 vCPUs (AMD EPYC).", "RPBE relaxation and search for lower states, in the DFT code (107 atoms): 162 s on 16 vCPUs (AMD EPYC).", "RPBE saddle search and search for lower states, in the DFT code (107 atoms): 229 s on 16 vCPUs (AMD EPYC)."]}